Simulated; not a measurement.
{"material": "amorphous SiO₂/largely crystalline HfO₂ with an oxide layer of 50% Tc and 50% Yb", "family": "dipole layers between amorphous silica and largely crystalline hafnia", "design": {"dopant": "Tc", "codopant": "Yb", "share": 50}, "added_cations_1e14_per_cm2": {"Tc": 3.63, "Yb": 3.63}, "method": "Learned potentials made this structure. NEP89 quenched the two films, and PET-MAD relaxed them, and then, with every mass set to 25 u, melted the middle of the stack at 5000 K, held it at 3200 K for 4.5 ps, cooled it to 1400 K in 9 ps and then to 100 K, and relaxed it. r²SCAN in VASP at 420 eV (PAW, Γ point, dipole correction) then relaxed it for up to 12 steps, towards 0.12 eV/Å. Atoms tagged 0 stayed where the potentials put them, and those tagged 2 moved as one body. A threshold shift is the vacuum step of a blank, which is the same stack with a layer of HfO₂, less this stack's. The learned potential is poor for open 4f shells, so it melted Lu in place of Yb, and only the DFT relaxation tells the two apart. There Yb is trivalent, with its 4f electrons held in the core, so their levels are left out of the gap. In trials with Tc alone, no chain of bonds joined the silica to the hafnia in 8 of 11 cells. The shift of such a cell is that of two separate faces with the oxide between them, and not of a bonded gate stack. Our DFT code has no PAW file of Eu, Gd or Yb with 4f in the core, so VASP calculated these cells. The undoped ones are our DFT code's.", "check_against_measurements": "This method missed its check: for six elements, differences between mean shifts were 0.32 V off, where 0.25 was allowed and predicting no change gives 0.44. That supports a large change's direction, and not its size. The other quantities are unchecked. No measured shift was compared for Tc. No measured shift was compared for Yb.", "limits": "There is no silicon channel, gate metal or fixed charge, and the layer was put at the interface by hand. The potentials have no explicit long-range electrostatics. PET-MAD's energies favour large dipoles more than r²SCAN's do, so it probably exaggerates differences between layers. The slab's free faces can set its gap. The melt's height is fixed by an assumed volume for each oxide, which the added thickness mostly repeats.", "note": "This is one small glass. Its step scatters from glass to glass by 0.6 to 1.2 V, depending on the layer, so only the mean of many is a prediction. A state's shares are of its weight inside VASP's PAW spheres, and another division would give other shares.", "zero_of_the_shifts": "The blank only adds HfO₂ to HfO₂, which should shift nothing, yet its vacuum step lies 0.26 ± 0.05 V from that of the stack with no layer, for an unknown cause. So the zero of these shifts is unsure by about that much, and those from the blank were mostly more negative than the measured ones.", "r2SCAN": {"vacuum_step_hafnia_less_silica_eV": -1.578, "slab_gap_eV": 2.265, "highest_filled_state_shares": {"O": 0.92, "Si": 0.0, "Hf": 0.06, "Tc": 0.01, "Yb": 0.02}, "lowest_empty_state_shares": {"O": 0.37, "Si": 0.0, "Hf": 0.01, "Tc": 0.58, "Yb": 0.04}, "threshold_shift_V": 0.053, "largest_force_left_eV_per_angstrom": 0.107, "dopants": {"Tc": {"effective_coordination_number": 3.93, "oxygen_bond_angstrom": 1.708, "share_of_its_oxygens_on_Si": 0.0, "share_of_its_oxygens_on_Hf": 0.19}, "Yb": {"effective_coordination_number": 5.76, "oxygen_bond_angstrom": 2.23, "share_of_its_oxygens_on_Si": 0.1, "share_of_its_oxygens_on_Hf": 0.57}}, "Si_O_Si_bridges": 47, "oxygens_on_one_Si": 2, "O_O_bonds": 0}, "structure_from_the_learned_potentials": {"cell_angstrom": [10.5, 10.5, 31.0], "elements": "O Si Si O O O Si O O O O Si O Si Si O Si Si O O O Si Si O O O O O O O O O Si O O O Si Si O O O Si O O O O Si O Si O Si O O O O Si O O Si Si O O Si Si O O Si O Si O O O Hf O O Hf O O Hf O O O Hf Hf Hf O O Hf O O Hf O O Hf O O O Hf O O O O O O Hf Hf O O O O O O O O O O O Hf Hf O O O O O O Hf Hf O O Hf O O Hf Hf Hf O O O O Hf O Hf Hf Hf Tc O Tc O Tc O O O Yb Tc O O O O O Yb O O O O O Yb O O O O Yb O", "tags": "1101111001111010111110111011011110010100000000110000011001111100100100001221221122211221221112221111111221112112122212211121221222112222211112211111111111111111111111111111", "positions_angstrom": [[1.422, 2.517, 9.805], [1.826, 8.015, 9.452], [0.545, 3.571, 8.977], [0.382, 2.385, 12.343], [10.379, 4.561, 10.197], [8.076, 2.412, 12.003], [4.648, 2.512, 11.647], [4.433, 6.752, 5.39], [5.133, 9.379, 5.886], [9.013, 9.158, 10.852], [4.866, 5.496, 9.631], [9.398, 5.628, 11.007], [9.035, 0.457, 13.296], [8.955, 9.348, 7.027], [5.161, 10.225, 12.432], [5.259, 4.156, 5.446], [10.249, 8.247, 11.44], [7.88, 10.128, 14.212], [0.943, 8.988, 12.312], [5.072, 1.918, 10.155], [8.298, 4.914, 11.984], [8.358, 6.497, 8.28], [2.395, 9.607, 11.825], [5.747, 3.656, 12.058], [3.097, 3.04, 11.724], [4.256, 7.725, 7.828], [8.674, 6.481, 9.84], [9.861, 6.806, 12.073], [6.817, 6.023, 8.204], [4.838, 1.294, 12.694], [8.37, 8.694, 14.732], [6.484, 9.917, 13.322], [5.788, 0.527, 9.631], [9.848, 2.943, 8.003], [9.446, 10.3, 8.241], [3.739, 9.42, 12.757], [4.066, 5.213, 5.824], [1.722, 2.195, 11.38], [5.896, 3.523, 7.856], [5.955, 1.586, 5.931], [10.474, 4.151, 5.713], [6.244, 3.152, 6.31], [1.408, 8.662, 8.064], [2.59, 8.597, 5.823], [10.284, 9.016, 6.101], [8.441, 7.936, 7.6], [7.289, 3.738, 11.53], [9.762, 1.005, 10.642], [6.064, 0.06, 6.544], [7.864, 3.404, 6.124], [1.165, 8.214, 6.531], [2.559, 4.74, 5.376], [1.379, 4.453, 7.88], [7.407, 0.52, 9.675], [2.175, 0.67, 11.572], [1.242, 4.994, 6.328], [0.971, 6.608, 6.359], [2.508, 6.56, 9.386], [9.449, 1.56, 12.148], [8.903, 10.432, 9.797], [5.39, 9.967, 10.821], [7.146, 3.997, 9.939], [9.262, 3.897, 6.788], [3.867, 6.323, 8.617], [2.732, 8.961, 10.375], [5.434, 0.229, 8.044], [4.122, 8.143, 6.229], [0.412, 7.737, 10.079], [6.134, 4.733, 8.918], [9.126, 5.378, 7.43], [7.634, 10.082, 6.387], [3.843, 5.244, 7.423], [1.99, 0.12, 21.459], [5.533, 7.711, 23.807], [5.532, 10.434, 23.613], [0.266, 2.696, 19.666], [9.032, 7.71, 23.805], [7.284, 5.224, 25.568], [0.142, 7.576, 20.244], [5.471, 0.843, 19.641], [9.035, 10.434, 23.614], [0.282, 2.783, 25.618], [9.033, 3.931, 25.195], [8.88, 4.851, 21.597], [7.277, 2.264, 20.105], [3.782, 5.225, 25.568], [9.031, 2.46, 23.805], [9.286, 5.271, 18.256], [3.782, 8.033, 25.62], [7.282, 2.783, 25.624], [9.244, 10.379, 21.488], [8.751, 8.686, 20.504], [0.202, 3.837, 21.394], [9.034, 9.18, 25.197], [0.283, 8.032, 25.62], [0.284, 10.475, 25.571], [1.841, 1.296, 19.804], [1.98, 5.027, 21.386], [10.105, 3.068, 14.995], [0.759, 5.245, 13.746], [7.254, 6.256, 21.936], [6.869, 3.524, 16.153], [1.772, 4.537, 16.121], [0.282, 5.225, 25.568], [2.033, 3.93, 25.195], [7.293, 7.45, 19.629], [3.89, 6.4, 21.975], [3.788, 1.18, 21.895], [7.282, 10.473, 25.57], [2.894, 7.661, 15.533], [2.06, 6.703, 20.147], [9.034, 5.184, 23.611], [3.715, 3.944, 21.534], [2.034, 10.433, 23.613], [5.533, 5.185, 23.612], [5.533, 2.46, 23.808], [7.24, 0.772, 21.745], [5.533, 3.931, 25.195], [7.282, 6.596, 24.095], [9.005, 6.218, 20.095], [5.705, 3.486, 19.953], [10.166, 3.447, 17.795], [2.033, 2.459, 23.806], [0.311, 1.152, 22.057], [3.783, 2.784, 25.621], [3.782, 1.344, 24.096], [5.603, 4.873, 21.479], [7.283, 8.032, 25.622], [2.032, 5.184, 23.612], [2.033, 9.18, 25.196], [3.827, 7.812, 18.209], [0.526, 9.204, 21.436], [0.282, 6.595, 24.094], [5.534, 9.181, 25.197], [0.281, 1.344, 24.095], [2.032, 7.711, 23.804], [3.783, 10.474, 25.572], [7.496, 8.813, 18.054], [9.63, 5.68, 16.056], [3.989, 7.483, 20.292], [0.244, 6.359, 21.95], [7.282, 1.345, 24.097], [3.782, 6.596, 24.094], [5.333, 10.362, 21.384], [0.349, 4.627, 15.237], [7.303, 3.609, 21.859], [4.268, 7.666, 16.501], [3.491, 9.257, 21.114], [5.164, 3.098, 16.232], [4.355, 3.696, 14.896], [5.276, 9.029, 16.139], [5.058, 1.376, 16.215], [6.35, 0.03, 17.535], [1.035, 9.998, 17.422], [8.69, 3.801, 19.72], [5.124, 6.239, 16.241], [7.657, 6.264, 17.851], [4.306, 3.534, 17.666], [5.852, 8.654, 20.482], [3.723, 2.649, 19.832], [7.455, 1.718, 18.133], [10.45, 0.859, 17.431], [7.677, 0.523, 15.602], [10.316, 7.003, 18.242], [2.587, 10.419, 16.922], [8.773, 7.819, 16.579], [5.561, 6.216, 19.888], [1.945, 3.917, 19.623], [0.313, 8.901, 16.32], [9.248, 1.254, 20.06], [8.75, 2.159, 16.546], [1.116, 9.192, 18.95]]}, "structure_after_r2SCAN": {"cell_angstrom": [10.5, 10.5, 31.0], "elements": "O Si Si O O O Si O O O O Si O Si Si O Si Si O O O Si Si O O O O O O O O O Si O O O Si Si O O O Si O O O O Si O Si O Si O O O O Si O O Si Si O O Si Si O O Si O Si O O O Hf O O Hf O O Hf O O O Hf Hf Hf O O Hf O O Hf O O Hf O O O Hf O O O O O O Hf Hf O O O O O O O O O O O Hf Hf O O O O O O Hf Hf O O Hf O O Hf Hf Hf O O O O Hf O Hf Hf Hf Tc O Tc O Tc O O O Yb Tc O O O O O Yb O O O O O Yb O O O O Yb O", "tags": "1101111001111010111110111011011110010100000000110000011001111100100100001221221122211221221112221111111221112112122212211121221222112222211112211111111111111111111111111111", "positions_angstrom": [[1.471, 2.532, 9.764], [1.825, 8.004, 9.444], [0.545, 3.571, 8.977], [0.456, 2.369, 12.285], [10.385, 4.554, 10.206], [8.138, 2.453, 11.966], [4.688, 2.535, 11.636], [4.433, 6.752, 5.39], [5.133, 9.379, 5.886], [9.021, 9.188, 10.848], [4.866, 5.493, 9.632], [9.419, 5.647, 11.006], [9.086, 0.478, 13.197], [8.955, 9.348, 7.027], [5.144, 10.229, 12.37], [5.259, 4.156, 5.446], [10.251, 8.275, 11.441], [7.918, 10.085, 14.001], [0.947, 9.034, 12.293], [5.112, 1.953, 10.144], [8.312, 4.952, 11.992], [8.358, 6.497, 8.28], [2.409, 9.613, 11.794], [5.79, 3.666, 12.065], [3.14, 3.06, 11.692], [4.256, 7.725, 7.828], [8.69, 6.487, 9.835], [9.878, 6.831, 12.07], [6.817, 6.023, 8.204], [4.857, 1.3, 12.666], [8.444, 8.63, 14.379], [6.515, 9.908, 13.157], [5.787, 0.548, 9.612], [9.848, 2.943, 8.003], [9.446, 10.3, 8.241], [3.742, 9.427, 12.74], [4.066, 5.213, 5.824], [1.791, 2.199, 11.326], [5.896, 3.523, 7.856], [5.955, 1.586, 5.931], [10.474, 4.151, 5.713], [6.244, 3.152, 6.31], [1.408, 8.662, 8.064], [2.59, 8.597, 5.823], [10.284, 9.016, 6.101], [8.441, 7.936, 7.6], [7.322, 3.768, 11.521], [9.788, 1.041, 10.571], [6.064, 0.06, 6.544], [7.864, 3.404, 6.124], [1.165, 8.214, 6.531], [2.559, 4.74, 5.376], [1.379, 4.453, 7.88], [7.402, 0.52, 9.682], [2.242, 0.673, 11.49], [1.242, 4.994, 6.328], [0.971, 6.608, 6.359], [2.496, 6.546, 9.37], [9.507, 1.596, 12.077], [8.904, 10.45, 9.782], [5.329, 9.982, 10.759], [7.164, 4.017, 9.934], [9.262, 3.897, 6.788], [3.867, 6.323, 8.617], [2.741, 8.935, 10.364], [5.434, 0.229, 8.044], [4.122, 8.143, 6.229], [0.413, 7.75, 10.082], [6.134, 4.733, 8.918], [9.126, 5.378, 7.43], [7.634, 10.082, 6.387], [3.843, 5.244, 7.423], [2.015, 0.186, 21.041], [5.554, 7.787, 23.366], [5.553, 10.51, 23.172], [0.297, 2.729, 19.347], [9.054, 7.786, 23.364], [7.306, 5.3, 25.127], [0.165, 7.646, 19.816], [5.443, 0.88, 19.24], [9.056, 10.51, 23.172], [0.303, 2.86, 25.177], [9.054, 4.007, 24.754], [8.899, 4.903, 21.194], [7.301, 2.318, 19.723], [3.803, 5.301, 25.127], [9.052, 2.536, 23.364], [9.333, 5.279, 17.899], [3.803, 8.109, 25.179], [7.304, 2.859, 25.182], [9.266, 10.424, 21.057], [8.771, 8.723, 20.106], [0.225, 3.92, 21.026], [9.055, 9.256, 24.756], [0.305, 8.109, 25.178], [0.305, 10.551, 25.129], [1.868, 1.352, 19.395], [1.996, 5.12, 20.962], [9.969, 3.08, 14.634], [0.83, 5.139, 13.414], [7.278, 6.341, 21.484], [6.892, 3.471, 15.747], [1.755, 4.336, 15.783], [0.303, 5.301, 25.127], [2.055, 4.006, 24.753], [7.311, 7.452, 19.275], [3.898, 6.485, 21.55], [3.806, 1.246, 21.473], [7.304, 10.549, 25.129], [2.943, 7.618, 15.136], [2.082, 6.778, 19.717], [9.056, 5.26, 23.169], [3.727, 4.04, 21.107], [2.055, 10.509, 23.172], [5.555, 5.261, 23.171], [5.555, 2.536, 23.366], [7.255, 0.83, 21.316], [5.555, 4.007, 24.754], [7.304, 6.672, 23.653], [9.062, 6.252, 19.698], [5.729, 3.521, 19.589], [10.16, 3.418, 17.454], [2.055, 2.535, 23.364], [0.333, 1.231, 21.61], [3.804, 2.86, 25.18], [3.804, 1.42, 23.655], [5.616, 4.93, 21.066], [7.305, 8.108, 25.181], [2.053, 5.26, 23.17], [2.054, 9.256, 24.754], [3.862, 7.884, 17.797], [0.552, 9.294, 20.958], [0.303, 6.671, 23.653], [5.555, 9.257, 24.756], [0.303, 1.421, 23.654], [2.054, 7.787, 23.362], [3.804, 10.55, 25.13], [7.485, 8.775, 17.688], [9.712, 5.681, 15.713], [4.009, 7.551, 19.871], [0.28, 6.454, 21.529], [7.303, 1.421, 23.655], [3.804, 6.672, 23.653], [5.336, 10.408, 20.963], [0.357, 4.555, 14.894], [7.318, 3.687, 21.481], [4.312, 7.678, 16.098], [3.506, 9.331, 20.663], [5.194, 3.059, 15.88], [4.357, 3.665, 14.572], [5.298, 9.046, 15.729], [5.072, 1.342, 15.869], [6.334, 0.012, 17.221], [1.05, 9.974, 16.92], [8.714, 3.831, 19.367], [5.183, 6.264, 15.877], [7.698, 6.224, 17.494], [4.384, 3.534, 17.323], [5.868, 8.7, 20.073], [3.742, 2.709, 19.437], [7.423, 1.738, 17.787], [10.46, 0.821, 16.938], [7.69, 0.412, 15.417], [10.31, 7.064, 17.84], [2.583, 10.397, 16.383], [8.784, 7.776, 16.234], [5.564, 6.261, 19.478], [1.937, 3.979, 19.237], [0.329, 8.835, 15.879], [9.268, 1.282, 19.633], [8.756, 2.119, 16.228], [1.138, 9.24, 18.477]]}, "run_times": ["melt and quench of 2 cells with the learned potential PET-MAD, 64 runs (172 atoms): 3,918 to 6,129 s each on 4 vCPUs (AMD EPYC).", "r²SCAN relaxation in VASP, 125 runs (172 atoms): 1,512 to 23,569 s each on 16 vCPUs (AMD EPYC, Intel Xeon).", "HSE06 single point in VASP, 4 runs (172 atoms): 1,584 to 2,868 s each on 16 vCPUs (AMD EPYC).", "r²SCAN relaxation in VASP, with no result as it passed its time limit, 2 runs: 24,004 s each on 16 vCPUs (AMD EPYC)."]}